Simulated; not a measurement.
{"material": "amorphous SiO₂/largely crystalline HfO₂ with an oxide layer of 75% Ca and 25% Nb", "family": "dipole layers between amorphous silica and largely crystalline hafnia", "design": {"dopant": "Nb", "codopant": "Ca", "share": 75}, "added_cations_1e14_per_cm2": {"Ca": 5.44, "Nb": 1.81}, "method": "Learned potentials made this structure. NEP89 quenched the two films, and PET-MAD relaxed them, and then, with every mass set to 25 u, melted the middle of the stack at 5000 K, held it at 3200 K for 4.5 ps, cooled it to 1400 K in 9 ps and then to 100 K, and relaxed it. r²SCAN at 500 eV (PAW, Γ point, dipole correction) then relaxed it for up to 12 steps, towards 0.12 eV/Å. Atoms tagged 0 stayed where the potentials put them, and those tagged 2 moved as one body. The undoped stacks' and crystalline oxides' values were calculated beforehand in the DFT code, with the same PAW files. A threshold shift is the vacuum step of a blank, which is the same stack with a layer of HfO₂, less this stack's.", "check_against_measurements": "This method missed its check: for six elements, differences between mean shifts were 0.32 V off, where 0.25 was allowed and predicting no change gives 0.44. That supports a large change's direction, and not its size. The other quantities are unchecked. No measured shift was compared for Ca. No measured shift was compared for Nb.", "limits": "There is no silicon channel, gate metal or fixed charge, and the layer was put at the interface by hand. The potentials have no explicit long-range electrostatics. PET-MAD's energies favour large dipoles more than r²SCAN's do, so it probably exaggerates differences between layers. The slab's free faces can set its gap. The melt's height is fixed by an assumed volume for each oxide, which the added thickness mostly repeats.", "note": "This is one small glass. Its step scatters from glass to glass by 0.6 to 1.2 V, depending on the layer, so only the mean of many is a prediction. A state's shares are as the DFT code divides it among the atoms, and another division would give other shares.", "zero_of_the_shifts": "The blank only adds HfO₂ to HfO₂, which should shift nothing, yet its vacuum step lies 0.26 ± 0.05 V from that of the stack with no layer, for an unknown cause. So the zero of these shifts is unsure by about that much, and those from the blank were mostly more negative than the measured ones.", "threshold_shift_of_all_cells_V": {"mean": -0.777, "standard_error": 0.077, "cells": 128, "mean_from_the_stack_with_no_layer": -0.513}, "r2SCAN": {"vacuum_step_hafnia_less_silica_eV": -0.619, "slab_gap_eV": 3.516, "highest_filled_state_shares": {"Si": 0.0, "O": 0.96, "Hf": 0.04, "Ca": 0.01, "Nb": 0.0}, "lowest_empty_state_shares": {"Si": 0.01, "O": 0.33, "Hf": 0.04, "Ca": 0.01, "Nb": 0.6}, "threshold_shift_V": -0.629, "largest_force_left_eV_per_angstrom": 0.249, "dopants": {"Ca": {"effective_coordination_number": 5.21, "oxygen_bond_angstrom": 2.379, "share_of_its_oxygens_on_Si": 0.5, "share_of_its_oxygens_on_Hf": 0.57}, "Nb": {"effective_coordination_number": 5.99, "oxygen_bond_angstrom": 1.991, "share_of_its_oxygens_on_Si": 0.27, "share_of_its_oxygens_on_Hf": 0.64}}, "Si_O_Si_bridges": 44, "oxygens_on_one_Si": 8, "O_O_bonds": 0}, "structure_from_the_learned_potentials": {"cell_angstrom": [10.5, 10.5, 29.0], "elements": "Si O O O O O O Si O Si O O Si O Si Si O O O O O O O Si O Si Si Si O Si O O Si O Si O O O Si Si O O O O O O Si Si O O O O O O Si Si O O O O O Si Si O O O O Si O Si O Si Hf O O Hf O O Hf Hf Hf O O Hf O O Hf O O O O O O Hf Hf O O Hf O O O O O O O O Hf O O Hf O O Hf Hf O O Hf O O O O O O Hf O Hf O O O Hf O O O Hf Hf Hf Hf O O O O O Hf Hf Ca O Ca Ca Ca Nb O O O O O O Ca O O O Ca Nb O", "tags": "1110101010101110100110010101011000111110100101100001110011010011010000012111122211122211212122121112111211122212212212112221211112122121212122221111111111111111111", "positions_angstrom": [[7.03, 3.612, 11.845], [3.36, 10.147, 10.288], [9.983, 1.115, 12.978], [4.388, 4.452, 6.255], [3.011, 8.281, 12.021], [7.135, 4.186, 6.188], [4.337, 1.146, 12.13], [8.097, 5.47, 6.564], [7.575, 2.061, 12.111], [2.338, 1.19, 6.0], [5.897, 1.112, 9.991], [5.652, 2.505, 7.633], [5.678, 7.352, 9.873], [7.121, 6.543, 10.036], [0.162, 2.336, 13.78], [0.326, 8.301, 8.625], [9.707, 7.564, 12.133], [5.387, 7.601, 8.233], [7.51, 8.94, 7.166], [7.634, 0.072, 13.848], [2.841, 4.364, 11.25], [2.685, 3.723, 7.968], [7.8, 0.941, 7.757], [1.305, 3.833, 11.196], [9.202, 10.196, 5.611], [2.946, 7.147, 13.178], [0.176, 9.542, 5.942], [10.475, 6.145, 12.652], [9.549, 5.746, 5.863], [4.307, 0.975, 10.54], [9.578, 5.724, 13.88], [5.148, 8.707, 5.971], [6.307, 1.23, 8.404], [0.181, 9.492, 7.557], [2.26, 9.099, 10.801], [5.388, 3.929, 11.683], [9.636, 8.462, 9.696], [4.546, 6.218, 10.362], [7.358, 5.135, 9.285], [5.132, 10.328, 6.228], [7.504, 4.657, 12.977], [1.743, 5.409, 6.028], [5.978, 4.854, 8.469], [0.259, 5.088, 11.399], [0.517, 6.892, 7.835], [3.543, 2.052, 9.635], [4.27, 5.1, 11.471], [0.481, 6.482, 6.261], [0.49, 7.967, 5.475], [2.345, 2.781, 5.542], [3.814, 0.568, 5.682], [5.755, 8.522, 10.944], [1.738, 8.308, 9.488], [6.276, 3.124, 14.52], [2.765, 4.144, 6.397], [6.256, 7.944, 6.903], [7.665, 3.974, 10.373], [3.332, 7.65, 14.661], [8.501, 5.274, 8.139], [6.996, 5.847, 15.422], [6.557, 0.323, 5.565], [7.849, 10.387, 6.496], [8.45, 0.772, 12.646], [0.824, 9.603, 11.446], [1.267, 0.123, 5.37], [1.138, 2.864, 9.875], [5.297, 0.058, 7.853], [2.272, 2.344, 8.713], [1.971, 1.234, 7.583], [5.749, 4.013, 7.079], [7.004, 6.656, 6.284], [9.833, 8.949, 11.228], [9.963, 2.207, 23.195], [4.733, 3.987, 19.668], [7.321, 3.186, 19.696], [0.895, 5.778, 19.231], [4.881, 2.329, 17.812], [3.565, 3.956, 23.621], [2.123, 7.455, 22.099], [4.714, 5.704, 23.187], [3.43, 3.941, 17.972], [9.974, 7.068, 18.21], [4.609, 7.777, 19.555], [9.962, 5.706, 23.203], [5.963, 5.705, 21.602], [6.005, 0.454, 23.569], [0.903, 2.334, 19.455], [4.008, 3.573, 15.857], [8.814, 7.458, 23.63], [5.861, 8.856, 14.817], [8.817, 0.463, 23.629], [7.129, 0.403, 19.941], [8.815, 3.955, 23.625], [4.712, 9.202, 23.193], [2.959, 9.312, 19.193], [0.713, 9.2, 21.618], [6.499, 0.582, 16.648], [8.567, 3.567, 18.218], [9.07, 4.859, 16.577], [0.756, 3.958, 23.568], [7.186, 7.516, 20.043], [1.451, 6.558, 13.205], [7.365, 3.061, 16.598], [3.241, 9.203, 21.805], [10.101, 4.198, 19.354], [3.926, 9.127, 17.44], [3.95, 9.459, 15.578], [8.492, 2.208, 21.806], [0.757, 0.456, 23.568], [7.378, 7.457, 22.096], [9.898, 1.862, 18.18], [3.565, 7.454, 23.62], [9.964, 9.206, 23.205], [5.578, 5.893, 19.424], [8.492, 9.209, 21.818], [3.237, 5.705, 21.804], [7.664, 9.686, 15.797], [0.72, 2.206, 21.612], [4.579, 5.618, 17.693], [4.589, 0.094, 19.573], [0.711, 5.709, 21.616], [3.244, 2.204, 21.811], [6.006, 3.961, 23.568], [5.697, 1.947, 19.615], [3.566, 0.453, 23.624], [6.148, 9.126, 19.372], [9.395, 3.106, 14.389], [2.075, 3.982, 19.902], [1.19, 9.637, 17.998], [7.38, 0.458, 22.101], [1.807, 7.593, 19.897], [8.49, 5.708, 21.815], [6.005, 7.451, 23.564], [8.231, 6.714, 17.164], [7.376, 3.958, 22.096], [0.826, 0.76, 16.659], [4.712, 2.205, 23.2], [1.864, 0.507, 20.025], [5.966, 2.211, 21.617], [7.274, 5.448, 18.403], [0.756, 7.457, 23.578], [5.966, 9.201, 21.611], [2.127, 3.954, 22.095], [2.129, 0.454, 22.097], [0.502, 8.237, 16.174], [8.649, 10.011, 11.577], [4.712, 5.745, 15.498], [10.167, 8.996, 19.595], [3.289, 2.399, 13.821], [5.579, 2.138, 16.025], [1.17, 3.02, 12.639], [1.186, 1.956, 14.948], [7.204, 8.563, 17.593], [4.048, 5.919, 12.926], [1.977, 9.948, 15.542], [8.736, 7.905, 15.52], [7.751, 7.015, 13.581], [9.612, 10.351, 16.171], [4.439, 0.888, 15.025], [1.911, 5.331, 17.672], [5.685, 9.869, 12.685], [7.942, 4.183, 15.003], [2.018, 2.208, 17.785]]}, "structure_after_r2SCAN": {"cell_angstrom": [10.5, 10.5, 29.0], "elements": "Si O O O O O O Si O Si O O Si O Si Si O O O O O O O Si O Si Si Si O Si O O Si O Si O O O Si Si O O O O O O Si Si O O O O O O Si Si O O O O O Si Si O O O O Si O Si O Si Hf O O Hf O O Hf Hf Hf O O Hf O O Hf O O O O O O Hf Hf O O Hf O O O O O O O O Hf O O Hf O O Hf Hf O O Hf O O O O O O Hf O Hf O O O Hf O O O Hf Hf Hf Hf O O O O O Hf Hf Ca O Ca Ca Ca Nb O O O O O O Ca O O O Ca Nb O", "tags": "1110101010101110100110010101011000111110100101100001110011010011010000012111122211122211212122121112111211122212212212112221211112122121212122221111111111111111111", "positions_angstrom": [[7.095, 3.593, 11.73], [3.395, 10.05, 10.165], [10.269, 1.28, 12.402], [4.388, 4.452, 6.255], [3.026, 8.089, 11.852], [7.135, 4.186, 6.188], [4.37, 0.997, 12.039], [8.097, 5.47, 6.564], [7.637, 2.026, 11.989], [2.338, 1.19, 6.0], [5.92, 1.076, 9.98], [5.652, 2.505, 7.633], [5.759, 7.403, 9.862], [7.185, 6.557, 10.01], [0.379, 2.348, 13.46], [0.326, 8.301, 8.625], [9.842, 7.563, 12.126], [5.387, 7.601, 8.233], [7.51, 8.94, 7.166], [8.132, 0.377, 13.91], [2.966, 4.407, 10.849], [2.685, 3.723, 7.968], [7.8, 0.941, 7.757], [1.475, 3.886, 11.088], [9.202, 10.196, 5.611], [3.06, 7.079, 13.102], [0.176, 9.542, 5.942], [10.625, 6.172, 12.647], [9.549, 5.746, 5.863], [4.312, 0.874, 10.462], [9.672, 5.632, 13.768], [5.148, 8.707, 5.971], [6.307, 1.23, 8.404], [0.181, 9.492, 7.557], [2.311, 9.025, 10.73], [5.459, 3.886, 11.564], [9.654, 8.48, 9.707], [4.675, 6.275, 10.387], [7.365, 5.139, 9.267], [5.132, 10.328, 6.228], [7.632, 4.714, 12.742], [1.743, 5.409, 6.028], [5.978, 4.854, 8.469], [0.501, 5.183, 11.382], [0.517, 6.892, 7.835], [3.545, 1.985, 9.605], [4.343, 5.05, 11.337], [0.481, 6.482, 6.261], [0.49, 7.967, 5.475], [2.345, 2.781, 5.542], [3.814, 0.568, 5.682], [5.87, 8.616, 10.871], [1.746, 8.269, 9.429], [6.44, 3.321, 14.348], [2.765, 4.144, 6.397], [6.256, 7.944, 6.903], [7.709, 3.912, 10.249], [3.704, 7.634, 14.462], [8.501, 5.274, 8.139], [7.227, 5.812, 15.251], [6.557, 0.323, 5.565], [7.849, 10.387, 6.496], [8.72, 0.907, 12.527], [0.913, 9.573, 11.424], [1.267, 0.123, 5.37], [1.14, 2.869, 9.842], [5.297, 0.058, 7.853], [2.272, 2.344, 8.713], [1.971, 1.234, 7.583], [5.749, 4.013, 7.079], [7.004, 6.656, 6.284], [9.915, 8.946, 11.234], [10.209, 1.931, 22.764], [5.0, 3.736, 19.271], [7.612, 2.924, 19.308], [1.166, 5.56, 18.836], [5.192, 2.114, 17.414], [3.811, 3.68, 23.191], [2.369, 7.179, 21.669], [4.96, 5.428, 22.757], [3.694, 3.704, 17.608], [10.291, 6.89, 17.869], [4.834, 7.502, 19.183], [10.207, 5.43, 22.773], [6.209, 5.429, 21.172], [6.251, 0.178, 23.138], [1.158, 2.102, 19.071], [4.188, 3.22, 15.527], [9.06, 7.182, 23.2], [6.43, 8.796, 14.418], [9.063, 0.187, 23.199], [7.398, 0.128, 19.528], [9.06, 3.679, 23.194], [4.958, 8.926, 22.763], [3.324, 9.012, 18.804], [0.959, 8.924, 21.188], [6.88, 0.411, 16.506], [8.855, 3.352, 17.852], [9.367, 4.744, 16.277], [1.002, 3.682, 23.137], [7.39, 7.234, 19.577], [1.51, 6.67, 13.42], [7.841, 2.775, 16.152], [3.487, 8.927, 21.375], [10.396, 3.95, 18.952], [4.63, 8.987, 17.17], [4.586, 9.325, 15.296], [8.738, 1.932, 21.375], [1.003, 0.181, 23.138], [7.624, 7.181, 21.666], [10.211, 1.586, 17.81], [3.811, 7.179, 23.19], [10.21, 8.93, 22.775], [5.835, 5.63, 19.015], [8.738, 8.933, 21.388], [3.483, 5.429, 21.374], [8.151, 9.618, 15.595], [0.966, 1.93, 21.182], [4.881, 5.341, 17.263], [4.821, -0.106, 19.273], [0.957, 5.434, 21.186], [3.49, 1.928, 21.381], [6.252, 3.686, 23.138], [5.998, 1.664, 19.199], [3.812, 0.177, 23.194], [6.384, 8.899, 18.943], [9.555, 3.064, 13.948], [2.35, 3.737, 19.49], [1.763, 9.247, 17.435], [7.625, 0.182, 21.671], [2.092, 7.343, 19.492], [8.736, 5.432, 21.385], [6.251, 7.175, 23.134], [8.48, 6.588, 16.929], [7.622, 3.682, 21.666], [1.306, 0.527, 16.326], [4.958, 1.929, 22.77], [2.011, 0.164, 19.57], [6.212, 1.935, 21.187], [7.556, 5.161, 18.041], [1.001, 7.181, 23.147], [6.212, 8.925, 21.181], [2.373, 3.678, 21.665], [2.374, 0.178, 21.667], [0.806, 7.893, 15.79], [8.705, 9.976, 11.63], [5.0, 5.279, 15.05], [10.621, 8.918, 19.11], [3.364, 1.852, 13.86], [6.01, 1.986, 15.706], [1.515, 3.114, 12.545], [1.209, 1.79, 14.691], [7.589, 8.448, 17.288], [3.977, 5.735, 12.815], [2.754, 10.206, 15.136], [9.049, 7.758, 15.271], [7.8, 7.048, 13.418], [10.134, 10.019, 15.908], [5.168, 0.706, 14.562], [2.195, 5.124, 17.28], [6.162, 10.156, 12.451], [8.234, 4.211, 14.73], [2.348, 1.957, 17.442]]}, "run_times": ["melt and quench of 2 cells with the learned potential PET-MAD, 64 runs (163 atoms): 3,437 to 7,328 s each on 4 vCPUs (AMD EPYC).", "r²SCAN relaxation, 128 runs (163 atoms): 124 to 927 s each on 16 vCPUs (AMD EPYC, Intel Xeon).", "HSE06 single point, 4 runs (163 atoms): 582 to 1,084 s each on 16 vCPUs (AMD EPYC, Intel Xeon)."]}